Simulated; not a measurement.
{"formula": "CaSi2O5", "space_group": "P-1", "property": "point defect", "of": {"defect": "interstitial H"}, "method": {"name": "HSE06 supercell at one k-point, with the atoms held where r²SCAN left them after a search in PBEsol, and corrected for its size", "program": "VASP 6.6.1, with our DFT code for the band gap and the permittivities, and pydefect 0.10.1 for the correction", "known_error": "Hydrogen's levels were 0.09 eV from measured ones on average in eight semiconductors, though in wide gaps it came out deep where a shallow state is also seen."}, "notes": ["Charges from +1 to −1 were calculated, in a supercell of 128 atoms whose images lie 10.4 Å apart. There, at one mean-value k-point, away from Γ, VASP relaxed eleven defect structures with PBEsol, and then, with r²SCAN, the best at each charge that the defect held. A relaxation stops, often at its first step in the second functional, once it is predicted to gain under 4 meV more in the first or 8 meV in the second, and that gain is counted. One that runs out of steps may have up to 50 meV left. The size correction (after Kumagai and Oba) uses a static permittivity of 8.5 to 10.2 by axis.", "Only its likeliest places were calculated, so a lower one may have been missed. Only the nearest neighbours are listed, so longer bonds may be left out.", "The remaining notes are on the crystal's structure and ground state.", "The measured crystal that matches it was made under high pressure, and may be only metastable at normal pressure.", "The gap in r²SCAN is typically 20 to 30% too narrow, by our tests."], "caution": "Some of these results are doubtful; see the notes after them.", "values": {"host_band_gap_eV": 6.94, "stable_charges": [1, -1], "transition_levels": [{"charges": "+1/-1", "above_valence_band_eV": 4.51, "below_conduction_band_eV": 2.43}]}, "structure": {"cell": {"a": 6.52, "b": 7.243, "c": 7.55, "alpha": 69.52, "beta": 81.62, "gamma": 84.79}, "sites": [["Ca", "2i", 0.113, 0.5291, 0.2134], ["Ca", "2i", 0.318, 0.9587, 0.3202], ["Si", "1a", 0, 0, 0], ["Si", "1h", 0.5, 0.5, 0.5], ["Si", "2i", 0.1581, 0.1841, 0.5785], ["Si", "2i", 0.3, 0.7468, 0.778], ["Si", "2i", 0.3739, 0.3015, 0.93], ["O", "2i", 0.025, 0.8477, 0.2417], ["O", "2i", 0.0696, 0.199, 0.387], ["O", "2i", 0.1204, 0.8054, 0.9339], ["O", "2i", 0.2167, 0.496, 0.9002], ["O", "2i", 0.2496, 0.3998, 0.5386], ["O", "2i", 0.2537, 0.1002, 0.9853], ["O", "2i", 0.3263, 0.9985, 0.6338], ["O", "2i", 0.3846, 0.6893, 0.5809], ["O", "2i", 0.4499, 0.6573, 0.2554], ["O", "2i", 0.4779, 0.2761, 0.1231]], "relaxed_in": "r²SCAN", "starting_structure": "a measured one from the Crystallography Open Database"}, "ground_state": {"method": "r²SCAN", "program": "our DFT code", "energy_above_hull_meV_per_atom": 62, "magnetic_order": "none"}, "notes_on_the_results": {"notes": ["VASP then ran HSE06 on three of the defect's structures and on the perfect cell, with the atoms held. Those are the states that were stable in r²SCAN or might become so, and the hybrid hasn't tested any other charge. The valence-band top is the perfect cell's highest level, moved by r²SCAN's step from its k-point to the true top, and the gap of 6.9 eV is HSE06's by our DFT code.", "As the Fermi level rises through the gap, the defect's charge goes from +1 to −1. (+1/−1) lies 4.51 eV above the valence-band top and 2.43 eV below the conduction-band bottom. It takes more than one electron at once (negative U), and there the charge 0 lies 1.15 eV higher.", "Counting from the valence-band top, the study from r²SCAN's energies, in the same gap, has (+1/−1) at 4.47 eV.", "At a charge of +1, it has 1 O at 1.02 Å. At a charge of −1, it has 1 Si at 1.62 Å and 2 Ca at 2.19 to 2.24 Å.", "HSE06 often makes so wide a gap too narrow, by a few tenths of an eV or, in the widest, by over 2 eV, so levels may lie further from one edge or both than is given, and one just inside the true gap may be missed.", "Another form of this crystal is 1 meV per atom lower, so this one may be unstable to a distortion that this supercell can't hold."]}, "run_times": {"this_property": ["Our DFT code, r²SCAN single point (32 atoms, 36 k-points): 7 s on 16 vCPUs (AMD EPYC).", "Our DFT code, HSE06 single point with band energies (32 atoms, 18 k-points, bands at 2 k-points): 1.8 min on 16 vCPUs (AMD EPYC).", "Our DFT code, r²SCAN single point with band energies (32 atoms, 60 k-points, bands at 4 k-points): 11 s on 16 vCPUs (AMD EPYC).", "Our DFT code, r²SCAN DFPT Γ-point phonons, permittivity and Born charges with their ground state (32 atoms, 36 k-points, further k-points of its own for the field's response): 86 s on 16 vCPUs (AMD EPYC).", "pydefect, finite-size charge corrections, 13 runs: 2 to 4 s each on 4 vCPUs (AMD EPYC), summing to 35 s.", "Its runs, timed or not, include those on the perfect crystal, and the semilocal search for the defect's structures."]}}